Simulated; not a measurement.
{"material": "amorphous Zr₅₄Ti₂₄Ni₂₂", "nominal_atomic_percent": {"Ni": 22.0, "Ti": 24.0, "Zr": 54.0}, "how_its_cells_were_made": "The learned potential PET-MAD-S 1.6 cooled 6 melts of about 100 atoms (starting temperature 1700 to 2100 K) at 13 to 17 K/ps, with its pressure corrected to DFT's, to 45% of their starting temperature, and then to 300 K in a few ps. VASP, in r²SCAN at one k-point, without spin, then relaxed each glass's atoms and volume at 0 K. So fast a quench leaves more disorder than a real glass has, and the composition may really crystallise or unmix.", "cell": "Number 3 of 6. One cell's values scatter about the glass's.", "atoms_in_the_cell": {"Ni": 22, "Ti": 24, "Zr": 54}, "structure": {"method": "A learned potential's quench, relaxed in r²SCAN by VASP.", "cubic_cell_side_angstrom": 12.372, "positions_angstrom": {"Ni": [[8.22, 11.49, 4.73], [12.19, 4.01, 11.68], [6.58, 1.34, 9.05], [2.78, 0.1, 3.9], [7.43, 6.68, 3.68], [5.77, 10.43, 0.74], [3.22, 3.95, 7.85], [2.3, 10.44, 0.55], [0.03, 5.55, 9.71], [0.6, 7.34, 7.96], [10.71, 6.3, 8.13], [12.14, 8.46, 3.55], [8.88, 10.26, 2.56], [5.9, 5.41, 0.69], [12.11, 6.12, 3.06], [7.0, 7.09, 8.17], [10.45, 2.54, 4.15], [0.01, 11.32, 6.43], [12.11, 11.43, 9.0], [2.14, 8.69, 10.86], [0.97, 8.95, 5.97], [2.96, 1.48, 8.11]], "Ti": [[9.55, 5.83, 10.7], [10.94, 3.69, 9.31], [1.44, 6.04, 11.53], [6.65, 6.34, 10.72], [3.99, 3.89, 2.1], [8.54, 5.14, 8.43], [1.91, 2.67, 0.2], [7.42, 11.54, 9.3], [6.0, 2.73, 0.86], [7.2, 0.06, 6.72], [8.17, 10.53, 0.32], [9.08, 7.98, 9.01], [8.32, 5.25, 0.79], [2.27, 12.0, 6.37], [0.52, 10.51, 11.26], [6.59, 4.6, 2.97], [2.87, 6.94, 6.97], [8.51, 2.58, 2.0], [2.55, 2.33, 5.81], [2.63, 6.49, 9.46], [2.05, 2.14, 2.95], [7.99, 2.64, 7.66], [9.64, 0.43, 0.3], [9.91, 3.18, 11.92]], "Zr": [[11.13, 9.34, 7.55], [5.24, 2.2, 6.86], [0.83, 4.65, 7.34], [7.3, 4.61, 5.73], [11.66, 2.89, 1.86], [3.67, 9.53, 5.76], [6.87, 9.11, 10.68], [3.96, 0.52, 1.18], [3.97, 4.68, 5.1], [11.17, 10.28, 1.28], [4.54, 1.83, 10.39], [4.65, 11.62, 8.19], [10.03, 0.07, 6.8], [6.86, 9.35, 4.02], [7.52, 9.74, 7.12], [9.67, 7.8, 2.77], [1.05, 8.26, 1.16], [1.88, 5.33, 1.7], [11.68, 6.73, 5.65], [1.71, 3.33, 9.87], [9.41, 1.24, 9.66], [11.23, 5.91, 0.73], [4.03, 7.68, 12.19], [0.1, 1.14, 4.87], [5.38, 4.99, 8.36], [10.43, 3.62, 6.44], [6.99, 12.27, 2.41], [6.77, 7.93, 1.23], [10.44, 9.94, 4.81], [0.69, 4.2, 4.41], [7.32, 3.56, 10.74], [10.0, 10.66, 10.26], [2.07, 7.37, 4.19], [4.65, 6.77, 2.85], [5.12, 2.12, 3.7], [9.51, 8.21, 12.08], [4.19, 10.66, 11.18], [1.13, 10.55, 3.82], [4.76, 8.34, 8.85], [6.76, 0.43, 11.8], [10.16, 0.2, 3.13], [3.98, 9.83, 2.47], [5.06, 11.89, 4.88], [1.87, 9.73, 8.46], [0.25, 1.46, 7.9], [11.87, 8.01, 10.24], [8.0, 1.87, 4.8], [0.83, 0.12, 1.33], [11.92, 1.12, 11.07], [8.82, 7.33, 5.96], [2.13, 0.22, 10.32], [9.71, 4.9, 3.5], [4.12, 4.65, 11.5], [5.67, 7.18, 5.9]]}}, "density": {"method": "The volume that VASP's r²SCAN gave after the learned potential's quench.", "known_error": "Against 31 measured amorphous metals it was 3% high on average, and its root-mean-square error in a change was 9%.", "g_per_cm3": 6.46}, "resistivity": {"method": "Calculated by the Kubo–Greenwood formula, in r²SCAN without spin, by our plane-wave PAW DFT code, at 500 eV on a shifted 3×3×3 mesh. The formula's delta function is broadened to a half-width of 0.1 eV at 1/e of its height. The conductivity is averaged over the axes. The structure is VASP's relaxed one, with no thermal motion, so the temperature enters only by the Fermi function. Spin–orbit coupling, localisation beyond the cell, and a real sample's impurities, voids and surfaces are left out.", "known_error": "It narrowly missed our bar on 93 measured amorphous metals with under 40% of Mn, Fe and Co. It was about 10% low on average, and the root-mean-square error of the logarithm was 26% (32% among films), against 53% for one constant. By a split made afterwards, the 71 that are based on transition metals give 21% against 28%, with 83% of clearly different pairs in the right order, where our bar is 85%. All ten that measure over 300 µΩ cm came out at 0.4 to 0.7 of that. Only one of the 93 held nitrogen, and none was a boride or phosphide of an early transition metal.", "at_300_k_microohm_cm": 161.0, "at_other_broadenings_microohm_cm": {"0.05 eV": 167.0, "0.2 eV": 156.0, "0.4 eV": 151.0}, "notes_on_the_results": {"cautions": ["Among the checked alloys that were calculated at 100 to 200 µΩ cm, one constant did as well as this method (22%), so a small difference from another such alloy may not be real."]}}, "density_of_states": {"method": "Our sums over the same levels, in r²SCAN without spin, by our plane-wave PAW DFT code, each broadened by exp(−x²/s²) with s = 0.15 eV, and counting both spins.", "known_error": "It wasn't checked against measurements. A measured Sommerfeld coefficient is larger than the bare one, by the electrons' coupling to vibrations and spins.", "at_the_fermi_level_per_ev_and_atom": 1.1}, "run_times": ["r²SCAN ground state and Kubo–Greenwood sums in our DFT code (100 atoms): 453 s on 16 vCPUs (AMD EPYC)."]}